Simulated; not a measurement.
{"property": "core-level binding energies and their shifts (XPS)", "molecule": "ClF", "molecule_name": "chlorine monofluoride", "structure_from": "One conformer of a single free molecule, which r²SCAN+rVV10 in our DFT code relaxed from the learned potential OrbMol's. Some such vapours are largely dimers, and some of these compounds may never have been made.", "series": ["Core levels of fluorinating gases, as free molecules, changing the gas"], "definition": "A binding energy is the energy that takes one electron out of that atom's core shell, with the other electrons relaxed and the nuclei held, as in the main line of an X-ray photoelectron spectrum (XPS). It counts from the vacuum level. A shift is this line less the other, so that a positive one is a higher binding energy. Its initial-state part is the change in the depth of the shell's Kohn–Sham level without a hole, and its final-state part is the rest, which is negative where the hole is better screened. Satellites, multiplets and vibrations are left out.", "method": "Plane-wave PAW DFT in VASP 6.6.1, in r²SCAN, HSE06, RPBE and PBEsol, all on that one structure, with a cutoff of 450 eV, real-space projectors, Gaussian smearing of 0.05 eV and a cube 12 Å wide, with the Coulomb kernel cut off. The PAW files are F and Cl_GW. Each energy is the difference of two self-consistent total energies, with and without the hole (ΔSCF). The hole is spherical and has no spin, and the rest of the core is frozen. The runs have no spin. The electron leaves the molecule. With a hole the bands' fillings are held, with few or no empty bands, so VASP's warnings of too few bands and of their order are expected. The energy is minimised until a step gains under 3 meV, or for at most 40 steps (twice, if those still gain over 30), in PBEsol from the ground state's orbitals, and then in each other functional from the last one's. That aims at the state which grows out of the ground state, though where the hole pulls an empty level down, electrons can drift into it. Charges are Bader's, from critic2, and count the hole's own. They're only a rough guide to a shift, since a hole makes its atom's basin swell, and the border between two atoms of one element moves easily.", "scale": "The calculation gives only differences, so each functional is made to match one measured line of each element, which no shift depends on: F 1s at 694.31 eV in HF gas (as given by Beach, 1985); Cl 2p3/2 at 207.39 eV in HCl gas (as given by Beach, 1985).", "known_errors": "Our lab check was on free molecules. r²SCAN missed 90 measured shifts between two gases or two atoms of one by 0.14 eV on average, or 7% of their mean size (HSE06 by 0.16 eV, RPBE by 0.21 eV and PBEsol by 0.17 eV), and by 0.8 at most, and had the right sign in 86 of the 86 of 0.2 eV or more. That met our own marks. On the molecules by which we chose the PAW files, r²SCAN's shifts differed on average from those of all-electron PySCF, whose whole core relaxes, by 0.03 eV for F (3%; 8 molecules; 0.01 eV in the final-state part alone) and 0.09 eV for Cl (3%; 7 molecules; 0.03 eV in the final-state part alone). A line also depends on its structure: bonds 0.02 Å shorter moved one molecule's Hf 4f by 0.22 eV.", "second_code": "PySCF repeated the shifts on the same structures, also with a spherical hole that has no spin, but always in the line's own shell, and with the whole core relaxed. Its r²SCAN has all electrons, scalar relativity (X2C), and Dyall's triple-zeta basis, with its core functions on the hole's atom. That missed 84 of our check's measured shifts by 0.14 eV on average, or 7%, where VASP's r²SCAN missed them by 0.13. Its CCSD(T) correlates the valence of a Hartree–Fock state, in which our own script holds the hole as a fixed potential. It has no relativity, and def2-TZVP, which is uncontracted on the hole's atom. That missed 59 of our check's measured shifts by 0.07 eV on average, or 3%, where VASP's r²SCAN missed them by 0.10.", "lines": [{"line": "F 1s", "atom": "F1", "which_is": "F bonded to Cl", "atoms_like_it_with_itself": 1, "bond_lengths_ang": {"Cl": [1.63]}, "binding_energy_eV": {"r²SCAN": 694.48, "HSE06": 694.35, "RPBE": 694.36, "PBEsol": 694.51}, "shifts": [{"from": "free HF's F bonded to H", "eV": {"r²SCAN": 0.17, "HSE06": 0.04, "RPBE": 0.05, "PBEsol": 0.2}, "initial-state_part_in_r²SCAN_eV": 1.82, "final-state_part_in_r²SCAN_eV": -1.65}], "that_shift_in_PySCF": {"eV": {"r²SCAN": 0.16, "CCSD(T)": -0.08}}, "in_r²SCAN": {"bader_charge_without_and_with_the_hole_e": [-0.4, 0.18]}}, {"line": "Cl 2p3/2", "atom": "Cl2", "which_is": "Cl bonded to F", "atoms_like_it_with_itself": 1, "bond_lengths_ang": {"F": [1.63]}, "binding_energy_eV": {"r²SCAN": 209.36, "HSE06": 209.42, "RPBE": 209.27, "PBEsol": 209.35}, "shifts": [{"from": "free HCl's Cl bonded to H", "eV": {"r²SCAN": 1.97, "HSE06": 2.03, "RPBE": 1.88, "PBEsol": 1.96}, "initial-state_part_in_r²SCAN_eV": 1.91, "final-state_part_in_r²SCAN_eV": 0.06}], "that_shift_in_PySCF": {"eV": {"r²SCAN": 1.92, "CCSD(T)": 1.94}}, "in_r²SCAN": {"bader_charge_without_and_with_the_hole_e": [0.4, 0.99]}}], "agreement_of_the_functionals": {"shifts_whose_sign_they_agree_on": 1, "shifts_whose_sign_they_disagree_on": 0, "other_shifts_within_0.1_eV_of_zero_in_one_or_more": 1, "their_mean_span": "0.15 eV, or 14% of the shifts' mean size"}, "structure": {"about": "In Å. The atoms with lines are numbered.", "atoms": ["F1 0.00 0.00 0.00", "Cl2 -1.63 0.01 0.13"]}, "run_times": ["a molecule's ground state and core hole in PySCF, in r²SCAN, 2 runs (2 atoms): 17 to 18 s each on 16 vCPUs (AMD EPYC).", "a molecule's ground state and core hole in PySCF, in CCSD(T), 2 runs (2 atoms): 10 to 12 s each on 16 vCPUs (AMD EPYC, Intel Xeon)."]}